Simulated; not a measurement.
{"material": "amorphous Zn₇₄Sn₁₉Ge₇ oxide", "family": "amorphous oxide semiconductors", "design": {"base": "Zn", "second": "Ge", "second_percent": 7, "third": "Sn", "third_percent": 19, "fourth": null, "fourth_percent": 0}, "nominal_atomic_percent": {"Ge": 3.1, "O": 55.75, "Sn": 8.41, "Zn": 32.74}, "method": "One cell of this glass, which learned potentials quenched from the melt and DFT then relaxed. One cell's values scatter about the glass's. Springs kept the hot anions from pairing. So fast a quench leaves more disorder than a real glass has, and the composition may really crystallise or unmix. VASP then calculated the cells in r²SCAN+rVV10 at one k-point, without spin. A cell counts as relaxed if no force is over 0.15 eV/Å. A learned potential proposes how the ions follow a strain or a field, and directions in which it slides are pinned. That can leave one cell's modulus a fifth too high. The moduli are Voigt's averages, an upper bound. Neighbours are counted within 1.32 times the cation's usual distance to its three nearest anions, and their means are over the cations. The mean bond length averages each kind of bond's median. The formation energy is from the elements' crystals and molecules, whose runs had their own cutoff and k-meshes, with no correction. The electrons' responses are plain r²SCAN's. The spectrum is of independent electrons on a finer mesh, with the empty bands raised by HSE06's shift. Tauc's line is fitted where α is 30,000 to 200,000 per cm, and no gap is given where it ends well below the cells' lowest transitions. The index is at 633 nm, from ε∞ in a finite field, with that spectrum's dispersion.", "check_against_measurements": {"summary": "Against measurements on dense films and bulk glasses of oxides and oxynitrides, this method's mean error, and its root-mean-square error in a change, were: density 1% low and 5% (45 cases); Young's modulus 18% low and 21% (29 cases); index 1% high and 3% (34 cases); dielectric constant κ 3% low and 37% (76 cases); Tauc gap 13% low and 23% (31 cases, and 1 with no value). Over amorphous materials of all sorts, they were 1% high and 2% for 50 bond lengths, and 1% high and 13% for 53 coordination numbers. No formation energy or thermal conductivity was compared.", "properties": {"density": {"bar": "met", "least_change_taken_as_resolved": "12%"}, "Young's modulus": {"bar": "missed, with an error in a change of 21% (23% among films), against a bar of 11% and 64% for predicting no change", "least_change_taken_as_resolved": "26%"}, "refractive index": {"bar": "missed, with an error in a change of 4.1% among films, against a bar of 3.5% and 19% for predicting no change", "least_change_taken_as_resolved": "7%"}, "dielectric constant κ": {"bar": "missed, with an error in a change of 37% (45% among films), against a bar of 15% and 90% for predicting no change", "least_change_taken_as_resolved": "57%"}, "mean bond length": {"bar": "missed, with an error in a change of 2.7% among films, against a bar of 2% and 22% for predicting no change", "least_change_taken_as_resolved": "4%"}, "mean coordination number": {"bar": "missed, with an error in a change of 13% (15% among films), against a bar of 10% and 69% for predicting no change", "least_change_taken_as_resolved": "17%"}}}, "atoms_in_the_cell": {"Ge": 3, "O": 54, "Sn": 8, "Zn": 32}, "density_g_per_cm3": 5.718, "youngs_modulus_gpa": 92.541, "mean_coordination": 4.628, "mean_bond_length_angstrom": 2.003, "formation_energy_ev_per_atom": -1.615, "bulk_modulus_gpa": 97.462, "shear_modulus_gpa": 34.485, "failures": [], "structure_from_the_learned_potential": {"cubic_cell_side_angstrom": 10.637, "positions_angstrom": {"Ge": [[9.153, 4.449, 3.388], [6.344, 7.086, 1.362], [4.156, 4.112, 1.781]], "O": [[2.535, 0.158, 1.334], [2.871, 2.474, 4.484], [9.585, 5.422, 8.981], [2.28, 4.991, 9.184], [2.459, 0.014, 4.322], [4.541, 6.506, 5.437], [5.413, 10.399, 0.931], [3.706, 7.314, 8.102], [5.594, 3.145, 2.054], [1.039, 7.974, 8.558], [3.711, 9.837, 9.505], [2.851, 2.966, 1.327], [3.435, 4.886, 3.157], [2.317, 0.347, 6.965], [1.862, 7.167, 3.507], [5.269, 5.028, 8.059], [8.431, 10.619, 3.236], [7.112, 9.032, 5.276], [8.495, 2.811, 3.679], [0.388, 1.565, 3.484], [10.11, 7.714, 0.91], [7.749, 1.617, 1.17], [5.432, 0.79, 4.034], [6.585, 0.271, 8.77], [4.45, 2.406, 6.96], [7.095, 3.433, 9.904], [10.025, 6.757, 6.239], [7.285, 6.213, 0.177], [0.135, 4.69, 4.009], [0.683, 5.383, 0.619], [9.775, 8.229, 3.914], [2.441, 4.583, 6.235], [8.063, 3.714, 7.117], [7.545, 0.993, 6.049], [5.098, 7.823, 0.309], [9.251, 1.767, 8.817], [0.01, 2.414, 0.691], [7.187, 8.416, 2.188], [10.159, 10.132, 6.3], [8.254, 5.797, 3.972], [6.364, 8.402, 8.112], [1.002, 10.489, 9.336], [5.721, 6.126, 2.668], [2.108, 2.398, 9.195], [2.072, 8.236, 6.12], [4.398, 5.107, 0.351], [5.849, 3.786, 5.026], [7.187, 6.34, 6.281], [8.916, 4.488, 1.651], [4.252, 8.664, 3.091], [9.957, 10.419, 1.11], [2.385, 7.88, 0.535], [4.605, 9.947, 6.467], [0.246, 2.231, 6.334]], "Sn": [[6.539, 10.093, 6.964], [2.84, 9.199, 7.799], [9.473, 1.495, 2.266], [1.474, 3.67, 0.038], [9.127, 8.952, 2.189], [3.777, 9.252, 1.179], [5.507, 6.836, 7.199], [3.788, 1.003, 5.581]], "Zn": [[5.999, 4.993, 9.84], [5.882, 1.198, 2.026], [0.732, 6.095, 8.835], [6.795, 2.155, 4.551], [8.365, 7.455, 5.119], [5.706, 9.487, 9.76], [2.229, 1.432, 2.781], [5.969, 9.49, 3.706], [3.4, 6.542, 9.995], [10.261, 0.876, 10.168], [1.25, 6.784, 1.753], [3.175, 3.673, 7.882], [2.465, 8.819, 4.25], [0.11, 8.439, 6.868], [8.779, 10.221, 5.038], [8.794, 5.507, 7.07], [2.642, 0.764, 10.135], [7.471, 1.489, 9.847], [3.961, 6.725, 3.498], [0.932, 1.336, 7.914], [9.313, 5.929, 0.325], [0.741, 0.561, 5.204], [0.282, 6.624, 4.492], [7.295, 3.593, 1.212], [2.689, 6.432, 6.37], [1.166, 3.428, 5.099], [8.815, 3.665, 9.023], [6.115, 3.527, 7.001], [9.023, 2.025, 6.808], [3.923, 4.07, 4.93], [6.403, 5.526, 4.472], [0.718, 8.821, 10.342]]}}, "structure_relaxed_by_dft": {"cubic_cell_side_angstrom": 10.619, "positions_angstrom": {"Ge": [[9.144, 4.448, 3.378], [6.333, 7.058, 1.354], [4.146, 4.117, 1.793]], "O": [[2.524, 0.157, 1.33], [2.879, 2.477, 4.476], [9.565, 5.409, 8.966], [2.288, 4.982, 9.17], [2.451, 0.021, 4.308], [4.514, 6.499, 5.424], [5.413, 10.376, 0.937], [3.694, 7.308, 8.085], [5.585, 3.143, 2.055], [1.032, 7.955, 8.56], [3.72, 9.824, 9.492], [2.845, 2.958, 1.334], [3.4, 4.889, 3.16], [2.316, 0.363, 6.949], [1.862, 7.162, 3.506], [5.234, 5.005, 8.029], [8.408, 10.608, 3.224], [7.108, 9.005, 5.266], [8.48, 2.811, 3.683], [0.388, 1.567, 3.471], [10.084, 7.694, 0.921], [7.729, 1.622, 1.172], [5.419, 0.783, 4.028], [6.608, 0.238, 8.762], [4.461, 2.385, 6.959], [7.077, 3.422, 9.877], [10.01, 6.748, 6.237], [7.27, 6.184, 0.162], [0.152, 4.692, 3.986], [0.688, 5.38, 0.605], [9.784, 8.241, 3.918], [2.428, 4.584, 6.23], [8.059, 3.695, 7.098], [7.515, 0.985, 6.038], [5.086, 7.804, 0.304], [9.242, 1.754, 8.797], [0.007, 2.409, 0.674], [7.179, 8.388, 2.185], [10.126, 10.135, 6.312], [8.248, 5.816, 3.934], [6.37, 8.365, 8.095], [1.022, 10.457, 9.301], [5.701, 6.09, 2.659], [2.122, 2.396, 9.182], [2.05, 8.235, 6.118], [4.383, 5.101, 0.351], [5.835, 3.786, 5.012], [7.168, 6.312, 6.262], [8.91, 4.476, 1.637], [4.248, 8.649, 3.086], [9.953, 10.395, 1.105], [2.379, 7.867, 0.543], [4.592, 9.915, 6.456], [0.24, 2.24, 6.316]], "Sn": [[6.522, 10.063, 6.951], [2.813, 9.198, 7.801], [9.458, 1.501, 2.253], [1.475, 3.662, 0.038], [9.113, 8.939, 2.195], [3.77, 9.238, 1.179], [5.488, 6.82, 7.175], [3.787, 0.998, 5.569]], "Zn": [[5.968, 4.967, 9.804], [5.861, 1.203, 2.021], [0.736, 6.079, 8.844], [6.78, 2.158, 4.541], [8.364, 7.443, 5.116], [5.715, 9.447, 9.745], [2.236, 1.443, 2.774], [5.965, 9.472, 3.693], [3.394, 6.546, 9.976], [10.251, 0.855, 10.138], [1.239, 6.771, 1.76], [3.196, 3.683, 7.873], [2.453, 8.811, 4.253], [0.092, 8.438, 6.885], [8.765, 10.206, 5.026], [8.775, 5.499, 7.069], [2.656, 0.771, 10.115], [7.45, 1.483, 9.838], [3.945, 6.724, 3.491], [0.936, 1.361, 7.899], [9.291, 5.922, 0.315], [0.739, 0.57, 5.197], [0.3, 6.619, 4.507], [7.274, 3.607, 1.205], [2.664, 6.433, 6.389], [1.168, 3.431, 5.084], [8.815, 3.647, 9.008], [6.119, 3.505, 6.987], [9.005, 1.997, 6.789], [3.914, 4.085, 4.934], [6.401, 5.518, 4.46], [0.711, 8.809, 10.345]]}}, "run_times": ["melt and quench on the learned potential PET-MAD-S 1.6 (with VASP's single points, to correct its pressure), 6 runs (97 to 102 atoms): 1,674 to 4,631 s each on 16 vCPUs (AMD EPYC, Intel Xeon).", "r²SCAN+rVV10 relaxation in VASP, 6 runs (97 to 102 atoms): 491 to 1,962 s each on 16 vCPUs (AMD EPYC, Intel Xeon).", "r²SCAN response to a field in VASP, 4 runs (97 to 102 atoms): 1,827 to 4,547 s each on 16 vCPUs (AMD EPYC, Intel Xeon).", "r²SCAN+rVV10 force constants in VASP, 4 runs (97 to 102 atoms): 1,536 to 2,294 s each on 16 vCPUs (AMD EPYC, Intel Xeon).", "r²SCAN+rVV10 elastic constants in VASP, 6 runs (97 to 102 atoms): 2,814 to 3,266 s each on 16 vCPUs (AMD EPYC, Intel Xeon).", "HSE06 levels in VASP, 4 runs (97 to 102 atoms): 331 to 391 s each on 16 vCPUs (AMD EPYC, Intel Xeon).", "r²SCAN optical spectrum in VASP, 4 runs (97 to 102 atoms): 1,410 to 2,577 s each on 16 vCPUs (AMD EPYC, Intel Xeon)."]}